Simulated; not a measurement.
{"formula": "Rb2KVCl6", "space_group": "C2/m", "property": "refractive index and optical absorption", "method": {"name": "r²SCAN+U+rVV10 by independent particles, moved to HSE06's gap, without excitons, local fields, phonons or spin–orbit coupling", "program": "dft", "known_error": "We have no test on magnets, and in our tests on 54 other crystals with direct gaps over 1.2 eV, it missed the refractive index measured below the gap by 3% on average."}, "notes": ["In a magnet one shift for all transitions is crude, and those within an ion's own shell, which colour many such crystals, are missing.", "The onsets share the error of HSE06's gap. In our tests on 44 magnetic insulators of 3d metals, HSE06 missed the measured gap, mostly an edge of absorption, by 0.7 eV on average, and was usually too wide.", "Coordinates of k are in the reciprocal axes of the conventional cell.", "The remaining notes are on the crystal's structure and ground state.", "In our tests on five chlorides and bromides, the gap in r²SCAN with a U was up to 1.5 eV too narrow.", "r²SCAN+U+rVV10 can choose the wrong magnetic order, or give one to a crystal that really has none.", "With a U, an order of the d orbitals can distort a crystal far more than it really does."], "caution": "The crystal's structure or ground state is in some doubt; see the notes after the results.", "values": {"refractive_index_at_long_wavelengths": 1.67, "electronic_permittivity": 2.77, "refractive_index_at_589_nm": 1.69, "birefringence_at_long_wavelengths": 0.009, "birefringence_at_589_nm": 0.009, "abbe_number": 31, "onset_of_direct_absorption_at_1_per_μm_eV": 3.21, "onset_above_band_gap_eV": 0.16, "onset_of_direct_absorption_at_10_per_μm_eV": 4.73, "direct_absorption_at_589_nm_per_μm": 0, "efficiency_of_an_ideal_solar_cell_0.5_μm_thick_by_direct_absorption_percent": 0.7}, "structure": {"cell": {"a": 12.546, "b": 7.233, "c": 7.646, "beta": 123.71}, "sites": [["Rb", "4i", 0.2413, 0, 0.7388], ["K", "2a", 0, 0, 0], ["V", "2d", 0, 0.5, 0.5], ["Cl", "4i", 0.2813, 0, 0.2044], ["Cl", "8j", 0.0468, 0.2672, 0.3304]], "relaxed_in": "r²SCAN+U+rVV10 (U = 1 eV on V)", "starting_structure": "a calculated one from the Alexandria database"}, "ground_state": {"method": "r²SCAN+U+rVV10", "program": "dft", "energy_above_hull_meV_per_atom": 20, "magnetic_order": "ferromagnetic", "kind_of_order_is_decided_in_this_method": false}, "notes_on_the_results": {"notes": ["Every transition is moved up by 1.47 eV, which makes the least direct gap 3.14 eV, as in HSE06. The band gap in HSE06 is 3.05 eV, and without phonons nothing is absorbed between the two.", "The transition across r²SCAN+U+rVV10's least direct gap, at the zone-boundary point k = (0, 0, 0.5), is forbidden or nearly so: its Kane energy 2|p|²/m is under 0.01 eV. The first transition at that point whose mean Kane energy is 1 eV or more lies 2.95 eV higher.", "Some polarisation reaches 1 per μm at 3.18 eV, and at 3.28 eV all of them do, a spread of 0.10 eV. The first polarisation lies along b and the last nearly perpendicular to the ab plane, 90° apart.", "Up to 10 eV, the mean ε₂, smoothed by 0.1 eV, has 5 peaks, of which the lowest in energy and the most prominent are 0.76 at 4.8 eV, 1.8 at 6.1 eV, 2.5 at 7.7 eV and 2.3 at 8.6 eV.", "Sunlight (AM1.5G) offers 1.6 mA/cm² above the band gap of 3.05 eV, of which a film 500 nm thick on a mirror, with no reflection at its front, absorbs 0.3 by direct transitions. With only the radiative loss of a perfect absorber with that gap, a film's efficiency would be 0.7%.", "The remaining notes are on the crystal's structure and ground state.", "The crystal's relaxation moved far from the starting structure.", "The crystal's relaxation began in space group Fm-3m with 10 atoms in the primitive cell, and didn't keep that symmetry.", "The magnetic order is undecided, since the lowest states are too close to rank with confidence. The spins lie 7.2 Å or more apart and hardly couple, so they would be paramagnetic at all but the lowest temperatures.", "The gap depends on the order: in r²SCAN+U+rVV10 and on the same k-points, another state, with opposed spins and no net moment, has a gap that is 0.05 eV wider."]}, "run_times": {"this_property": ["HSE06 single point with band energies (10 atoms, 3×3×3 k-mesh, bands at 6 k-points, spin-polarised): 25 s on 16 vCPUs (AMD EPYC).", "r²SCAN+U+rVV10 single point with independent-particle optics (10 atoms, 144 k-points, 72-point k-mesh for the optics, 99 bands, k·p interpolation between the k-points, spin-polarised): 51 s on 16 vCPUs (Intel Xeon).", "r²SCAN+U+rVV10 single point with independent-particle optics (10 atoms, 144 k-points, 1 k-point for the optics, 24 empty bands, spin-polarised): 39 s on 16 vCPUs (Intel Xeon).", "Together these used 31 vCPU-minutes."]}}